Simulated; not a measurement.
{"step": "RuO(dmpd)* → Ru(dmpd)* + O*", "abbreviations": {"dmpd": "2,4-dimethylpentadienyl, C7H11"}, "face": "Ru(10-11)", "about": "Part of a network of reactions for the thermal atomic layer deposition of Ru on itself. The slab was cut from the crystal at rev-vdW-DF2's lattice (a = 2.711, c = 4.276 Å), and is 6.5 Å thick, with its lowest 50% of atoms held. In rev-vdW-DF2 its surface energy is 10% above that of the lowest face that was tried, (0001). In rev-vdW-DF2's tests of this slab with Cl, CO and an adatom, a finer k-mesh than the energies' moved an energy of adsorption by up to 0.02 eV (1.0%), a wider cell (where the site was the same) by 0.008 eV (0.4%), and more held layers by 0.09 eV (4.8%), where the percentages are of those energies' mean size.", "method": "Plane-wave PAW DFT in our DFT code. rev-vdW-DF2 made the structures and vibrations, from starts that learned potentials proposed, and r²SCAN+rVV10, optB88-vdW and RPBE are single points on those structures. optB88-vdW is close kin to rev-vdW-DF2, so their agreement shows little, and RPBE has no dispersion, so it binds large fragments too weakly. A star marks what is adsorbed. Each fragment is alone in its cell on a clean face, where a film that grows is crowded and rough. Energies are electronic, with no zero-point energy unless they say so. The slab is Ru56, with its lowest 28 atoms held, in a cell of 0.93 nm² by 25 Å, with a dipole correction. Its k-mesh is 2×2 shifted for structures and 3×3 for energies, which are extrapolated from a Gaussian smearing of 0.2 eV. Each energy had a search for lower electronic states. rev-vdW-DF2's also tested for a magnet, and the other methods have spin only where it found one. Wavenumbers are with the slab held still, so by the reduced mass the stretch of a bond to one of its atoms is too low, by up to about half where that atom is much the lighter. Reactants and products are each at their lowest found, and apart, from runs that aren't among those timed here. Atoms count as bonded within 1.22 times the sum of their covalent radii plus 0.1 Å, and hollows of different stacking aren't told apart.", "search": "The learned potential PET-MAD began 18 scans and 40 guesses with the bonds half made, and refined the lowest, which it also tried at 24 other places. Another learned potential climbed from 32 copies of the lowest tops. DFT tried 3 of the lowest paths, and a lower one may exist. Moves between sites and conformers are taken to be faster than the step. One calculator jumped between all these structures, which is the likely cause of any warning on its trajectory's energy.", "known_errors": ["Against 15 barriers of small molecules on Ru, Rh, Ir and NiAl, derived from measurements (three are those of functionals that match molecular beams, one of them RPBE), the mean absolute error was 0.41 eV (46% of the mean size) in rev-vdW-DF2, 0.50 (55%) in r²SCAN+rVV10, 0.35 (39%) in optB88-vdW and 0.16 (18%) in RPBE. On average rev-vdW-DF2 put the 7 from the gas 0.56 eV (77%) too low, the 5 splittings on the surface 0.29 eV (31%) too low and the 3 recombinations 0.28 eV (22%) too high. In rev-vdW-DF2, 29 differences between them of over 0.2 eV (0.87 on average) were 58% off, and 86% had the right sign. So rev-vdW-DF2 missed our pass mark (0.2 eV and 25%, with differences under 50% off and 85% right in sign). RPBE met it. Trends between faces are barely tested. No measured case had a halogen, a precursor or a large ligand, or was on Mo or a silicide.", "In all 26 whole reactions that were checked against tabulated enthalpies (of metal halides, carbonyls and RuO₄), all four methods put the way from the gaseous precursor to the film too far uphill, by a mean 1.6 to 1.9 eV a molecule (47% to 57% of the mean size). Their spread doesn't show this error, and how it's shared among the steps is unknown.", "A random 162 steps were searched again on PET-MAD alone, about three times as hard and from another seed. In rev-vdW-DF2 its top was over 0.1 eV lower (about 14% of a typical barrier) in 24, and that much higher in 11. Only 10 of the lower ones were converged saddles that lead to the products, and those were at most 0.5 eV lower.", "As a test of the program alone, VASP made r²SCAN+rVV10 single points on the same structures for 1099 steps of smaller fragments without spin. Its barriers differed from our DFT code's by a mean 0.004 eV (0.6% of their mean size), and by at most 0.03."], "outcome": "The top is a saddle that was converged on DFT's forces, with a negative curvature along its mode. DFT relaxations from its two sides gave the structures before and after it. Those could stop at 0.05 eV/Å, so either may be a shelf and no true minimum.", "top_above_the_reactants_eV": {"rev-vdW-DF2": 0.21, "r²SCAN+rVV10": 0.2, "optB88-vdW": 0.23, "RPBE": 0.3, "range": "0.10 eV, 43% of their mean size (0.03 eV without RPBE)"}, "reaction_energy_eV": {"rev-vdW-DF2": -0.5, "r²SCAN+rVV10": -0.56, "optB88-vdW": -0.45, "RPBE": -0.35, "range": "0.21 eV, 45% of their mean size (0.11 eV without RPBE)", "signs": "agree"}, "rates": {"about": "By transition-state theory, at kT/h over the highest in free energy of the top and the two sides, with no tunnelling, diffusion or count of equivalent paths. Where two fragments meet, a constant is per site, and is to be multiplied by both coverages. The adsorbate's atoms vibrate harmonically on a rigid slab, with imaginary modes and those under 50 cm⁻¹ raised to that, which understates the entropy of what is loosely bound.", "°C": [200, 300, 400], "forward": {"rev-vdW-DF2_zero_point_change_to_the_top_eV": 0.0, "rev-vdW-DF2_prefactor_over_the_top_at_300_°C_per_s": "5.4e+12", "log10_rate_constant_per_s": {"rev-vdW-DF2": [10.5, 10.9, 11.2], "r²SCAN+rVV10": [10.6, 11.0, 11.3], "optB88-vdW": [10.3, 10.8, 11.1], "RPBE": [9.5, 10.1, 10.5], "range": [1.1, 0.9, 0.8], "range_without_RPBE": [0.3, 0.2, 0.2]}}, "backward": {"rev-vdW-DF2_zero_point_change_to_the_top_eV": 0.02, "rev-vdW-DF2_prefactor_over_the_top_at_300_°C_per_s": "8.1e+12", "log10_rate_constant_per_s": {"rev-vdW-DF2": [5.1, 6.5, 7.5], "r²SCAN+rVV10": [4.6, 6.0, 7.1], "optB88-vdW": [5.5, 6.8, 7.7], "RPBE": [5.7, 7.0, 7.9], "range": [1.1, 1.0, 0.8], "range_without_RPBE": [0.9, 0.8, 0.6]}}}, "in_rev-vdW-DF2": {"apart": {"RuO(dmpd)*": "Ru to 4 Ru; C to 2 Ru; C to 1 Ru; O to 3 Ru", "Ru(dmpd)*": "Ru to 5 Ru; C to 2 Ru; H to 1 Ru; C to 1 Ru (×3)", "O*": "O to 3 Ru"}, "along_the_path": {"before": {"eV_against_the_top_on_the_structures_mesh": -0.05, "parting_Ru1–O20_Å": 2.1, "bonded": "Ru to 4 Ru; C to 2 Ru; C to 1 Ru (×2); O to 2 Ru"}, "top": {"eV_against_the_top_on_the_structures_mesh": 0.0, "parting_Ru1–O20_Å": 2.38, "bonded": "Ru to 4 Ru; C to 2 Ru; C to 1 Ru (×2); O to 2 Ru"}, "after": {"eV_against_the_top_on_the_structures_mesh": -0.13, "parting_Ru1–O20_Å": 2.98, "bonded": "Ru to 4 Ru; C to 2 Ru; C to 1 Ru (×2); O to 3 Ru"}}, "at_the_top": {"bonds_to_the_slab_Å": {"Ru1–Ru(s)": [2.44, 2.48, 2.58, 2.61], "C2–Ru(s)": [2.27, 2.43], "C5–Ru(s)": [2.16], "C10–Ru(s)": [2.37], "O20–Ru(s)": [2.0, 2.03]}, "own_bonds_Å": {"C2–C5": 1.46, "C5–C6": 1.51, "C5–C10": 1.44, "Ru1–C12": 2.3, "C10–C12": 1.49, "Ru1–C13": 2.07, "C12–C13": 1.46, "C12–C16": 1.52, "Ru1–O20": 2.38}, "bader_charge_e": -1.0, "bader_charges_e": {"Ru1": 0.31, "C2": -0.22, "C5": -0.07, "C6": 0.03, "C10": -0.12, "C12": -0.11, "C13": -0.18, "C16": 0.03, "O20": -0.89}, "work_function_eV": {"clean": 5.2, "with_it": 4.12}, "d_band_centre_of_the_bonded_atoms_when_clean_eV": -1.38, "largest_move_of_a_slab_atom_Å": 0.18, "wavenumbers_cm-1": "141i 67 75 104 126 154 178 185 204 213 228 264 297 310 318 324 374 422 446 495 509 520 584 650 708 741 831 848 889 931 949 969 980 999 1015 1046 1173 1224 1261 1334 1352 1358 1385 1393 1402 1408 1424 1434 1441 2899 2902 2909 2958 2970 2975 2989 3009 3015 3031 3055", "structure_Å": "Ru1 0.00 0.00 1.50; C2 -1.18 -5.27 1.99; H3 -1.71 -6.19 2.30; H4 -0.11 -5.31 2.19; C5 -1.89 -4.04 2.31; C6 -3.27 -4.12 2.91; H7 -3.76 -5.05 2.59; H8 -3.20 -4.12 4.01; H9 -3.92 -3.29 2.61; C10 -1.06 -2.86 2.22; H11 0.01 -3.08 2.20; C12 -1.30 -1.47 2.69; C13 -0.17 -0.86 3.38; H14 0.72 -1.46 3.58; H15 -0.40 -0.12 4.16; C16 -2.68 -1.00 3.13; H17 -2.66 0.09 3.30; H18 -3.46 -1.19 2.38; H19 -2.97 -1.49 4.07; O20 2.10 1.12 1.39; Ru(s) 1.08 1.53 -0.28; Ru(s) 1.08 -1.29 -0.27; Ru(s) -1.55 1.52 0.06; Ru(s) -1.57 -1.29 0.08; Ru(s) -1.56 -3.96 0.18; Ru(s) -1.58 -6.68 0.05; Ru(s) 3.28 0.14 0.05"}}, "run_times": ["a search for a fragment's poses with the learned potential PET-MAD (76 atoms): 882 s on 16 vCPUs (Intel Xeon).", "a search for a step's saddles with the learned potential PET-MAD (76 atoms): 984 s on 16 vCPUs (AMD EPYC).", "rev-vdW-DF2 search for a saddle and its ends in our DFT code, with the learned potential PET-MAD choosing the steps (76 atoms): 1,550 s on 16 vCPUs (Intel Xeon).", "rev-vdW-DF2 relaxation of a slab in our DFT code (56 atoms): 27 s on 16 vCPUs (AMD EPYC).", "rev-vdW-DF2 single point on a slab in our DFT code, with a search for lower electronic states, 3 runs (56 to 76 atoms): 19 to 386 s each on 16 vCPUs (AMD EPYC).", "r²SCAN+rVV10 single point on a slab in our DFT code, with a search for lower electronic states, 2 runs (56 to 76 atoms): 107 to 212 s each on 16 vCPUs (AMD EPYC, Intel Xeon).", "optB88-vdW single point on a slab in our DFT code, with a search for lower electronic states, 2 runs (56 to 76 atoms): 68 to 180 s each on 16 vCPUs (Intel Xeon).", "RPBE single point on a slab in our DFT code, with a search for lower electronic states, 2 runs (56 to 76 atoms): 29 to 83 s each on 16 vCPUs (AMD EPYC, Intel Xeon).", "searches for saddles and their ends with a learned potential, and not DFT (76 atoms): 32 s on one shared H100.", "rev-vdW-DF2 force constants of an adsorbate by finite differences in our DFT code, 4 runs (76 atoms): 399 to 1,588 s each on 16 vCPUs (AMD EPYC, Intel Xeon)."]}